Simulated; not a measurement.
{"formula": "BaLaAuSe2S", "space_group": "Cmcm", "property": "band gap under pressure", "method": {"name": "r²SCAN+rVV10, from cells of slightly less and more volume with the shape and atoms relaxed, at 0 K", "program": "dft", "known_error": "In our tests of r²SCAN on nine mostly stiff crystals without moments, the gap's dE/d ln V was on average 1.0 eV from the measured one and its dE/dP 7 meV per GPa, though a soft crystal's error per GPa can be many times that."}, "notes": ["The slopes leave out spin–orbit coupling, which can change them.", "The remaining notes are on the crystal's structure and ground state.", "The gap in r²SCAN+rVV10 is typically 20 to 30% too narrow, by our tests."], "values": {"gap_slope_with_pressure_meV_per_GPa": -28.3, "gap_slope_with_log_volume_eV": 1.49, "least_direct_gap_slope_with_log_volume_eV": -1.18, "hydrostatic_bulk_modulus_GPa": 52.8}, "structure": {"cell": {"a": 4.298, "b": 13.997, "c": 10.786}, "sites": [["Ba", "4c", 0, 0.2602, 0.25], ["La", "4a", 0, 0, 0], ["Au", "4c", 0, 0.53, 0.25], ["Se", "8f", 0, 0.3543, 0.5596], ["S", "4c", 0, 0.9251, 0.25]], "relaxed_in": "r²SCAN+rVV10", "starting_structure": "a calculated one from the Open Quantum Materials Database"}, "ground_state": {"method": "r²SCAN+rVV10", "program": "dft", "energy_above_hull_meV_per_atom": 16, "band_gap_eV": 1.7, "band_gap_with_spin_orbit_eV": 1.67, "magnetic_order": "none"}, "notes_on_the_results": {"notes": ["With 2% less and more volume (steps of 0.02 in ln V), and the shape and atoms relaxed, the pressure changes by +1.11 and −1.00 GPa, which is a bulk modulus of 52.8 GPa. Each 1% of volume changes a by 0.28%, b by 0.43% and c by 0.29%.", "The r²SCAN+rVV10 gap changes by −30 meV when squeezed and by +29 meV when stretched, so dE/d ln V is 1.49 eV and dE/dP is −28.3 meV per GPa.", "The least direct gap changes by +23 meV when squeezed and by −24 meV when stretched, so its dE/d ln V is −1.18 eV and its dE/dP is 22.4 meV per GPa."]}, "run_times": {"this_property": ["r²SCAN+rVV10 relaxation in a fixed cell, 6 runs (12 atoms, 144 k-points): from 11 s (1 step) to 27 s (4 steps) on 16 vCPUs (AMD EPYC), summing to 2.2 min.", "r²SCAN+rVV10 single point with band energies, 3 runs (12 atoms, 48 k-points, bands at 54 k-points): 11 to 14 s each on 16 vCPUs (AMD EPYC), summing to 38 s.", "Together these used 45 vCPU-minutes."]}}